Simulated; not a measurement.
{"material": "amorphous Si₅₆Y₄₄ oxide", "family": "silicate, aluminate and oxynitride glasses", "design": {"Al": 0, "Mg": 0, "Sr": 0, "La": 0, "Y": 44, "Sc": 0, "Ta": 0, "Ti": 0, "nitrogen": 0}, "nominal_atomic_percent": {"Si": 20.14, "Y": 15.83, "O": 64.03}, "method": "A learned potential (a NEP fitted to r²SCAN) cooled 16 melts of about 402 atoms from 3848 K at 7 K/ps in LAMMPS. Anions were kept from pairing in the melts, and any percentage of N in the name is of the anions. The densities and neighbours are the potential's, at 300 K, over the 16 that stayed amorphous. The mean coordination counts the anions around a cation, which lie within 2.1 Å of Si and 3 Å of Y. The neighbours are counted in the same way. The rest are means over small cells, which the potential quenched faster. r²SCAN in the DFT code relaxed the atoms without spin, in a cell whose volume the potential had set, and HSE06 was run on the result. A gap lies between a cell's highest filled and lowest empty levels at Γ, so tail and defect states count. The formation energy is from the elements' crystals and O₂ and N₂ molecules, with no correction. The quench is many orders of magnitude faster than any real melt's, and the glass has no hydrogen or pores, so a deposited film may be denser or lighter. This composition may crystallise or unmix when it is really melted.", "check_against_measurements": {"summary": "This method's density was compared with 56 measurements on bulk silicate, aluminate and oxynitride glasses, of which 23 were new after the potential's last refit. It was 4% low on average and 11% low at worst, in the only glass with Ta, and a change between two glasses was off by 3.7% (root mean square). Only one glass had Ti, and every one with nitrogen also had Mg, Sr, Sc, Y or La. The number density is the same quantity over the known mean mass, so it has the same errors. No deposited film was compared, and nor was any gap, formation energy or coordination number.", "properties": {"density": {"bar": "met", "least_change_taken_as_resolved": "8%"}, "number density": {"bar": "met", "least_change_taken_as_resolved": "8%"}}}, "density_g_per_cm3": {"mean": 3.635, "standard_error": 0.012}, "atoms_per_nm3": {"mean": 73.044, "standard_error": 0.219}, "mean_coordination": {"mean": 5.168, "standard_error": 0.013}, "formation_energy_ev_per_atom": {"mean": -3.301, "standard_error": 0.007}, "r2scan_gap_ev": {"mean": 4.626, "standard_error": 0.124}, "hse06_gap_ev": {"mean": 5.689, "standard_error": 0.129}, "each_glass_density_g_per_cm3": [3.659, 3.638, 3.616, 3.694, 3.605, 3.668, 3.547, 3.649, 3.659, 3.581, 3.674, 3.678, 3.699, 3.556, 3.622, 3.62], "neighbours": {"Si": {"O": {"number": 4.006, "distance_angstrom": 1.635}}, "Y": {"O": {"number": 6.647, "distance_angstrom": 2.372}}}, "small_cells": {"asked": 6, "relaxed": 6, "with_hse06": 6, "whose_relaxation_ended_early": 0, "with_crystalline_order": 0}, "run_times": ["a learned potential's quench at 7 K/ps in LAMMPS, 4 melts to a run, 4 runs (403 atoms): 3,274 to 4,051 s each on 4 vCPUs (AMD EPYC).", "a learned potential's quench of 6 small cells in LAMMPS (78 atoms): 180 s on 4 vCPUs (AMD EPYC).", "r²SCAN relaxation, 6 runs (78 to 83 atoms): 26 to 98 s each on 16 vCPUs (Intel Xeon).", "r²SCAN single point, 6 runs (78 to 83 atoms): 7 to 13 s each on 16 vCPUs (Intel Xeon).", "HSE06 single point, 6 runs (78 to 83 atoms): 17 to 42 s each on 16 vCPUs (Intel Xeon)."]}